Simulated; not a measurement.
{"series": "dissociative adsorption, as the site changes (reaction: SiH₃CH₃(g) → SiH₃* + CH₃*; crystal: Si; face: (001)-2×1; cover of the other sites: H)", "what_changes": "the site", "about": "These values are gathered from the members' own records, and the series may have further members that aren't given here. A pair of members is compared in the methods that have both. The methods disagree on it if two put it in opposite orders, each by more than any stated margin, and it's otherwise too close to tell if one is within that margin. Signs are counted likewise. A percentage is null where the mean size is within the margin. Agreement between methods doesn't show that they're right.", "quantities": [{"quantity": "the barrier from the lowest earlier minimum on the surface to the saddle, in eV", "methods_and_checks": [{"for": ["at neighbouring atoms of two dimers in one row (bare Si and bare Si)"], "about": "Plane-wave PAW DFT on slabs in the DFT code, with no zero-point terms. A learned potential proposed the structures, r²SCAN+rVV10 converged them, and any other method is a single point on those. This sort of step missed our check against measurements. Against 3 measured activation energies of hydrides' and HCl's sticking on Si(001) and Ge(001), with zero-point terms added and the lowest of our mechanisms for each, r²SCAN+rVV10 was off by 0.33 eV on average (98% of their mean size), and too low in each. On the same structures the error was 0.26 eV (77%) in HSE06-D3(BJ), 0.21 eV (62%) in rev-vdW-DF2, 0.19 eV (57%) in RPBE. An apparent activation energy of sticking is only a rough measure of the saddle's energy from the gas. RPBE has no dispersion term, so can put a state that dispersion binds, as it does a large adsorbed molecule, far too high. The methods' agreement is therefore also counted without it."}, {"for": ["at the two atoms of one dimer (bare Si and bare Si)"], "about": "Plane-wave PAW DFT on slabs in the DFT code, with no zero-point terms. A learned potential proposed the structures, r²SCAN+rVV10 converged them, and any other method is a single point on those. This sort of step missed our check against measurements. Against 3 measured activation energies of hydrides' and HCl's sticking on Si(001) and Ge(001), with zero-point terms added and the lowest of our mechanisms for each, r²SCAN+rVV10 was off by 0.33 eV on average (98% of their mean size), and too low in each. On the same structures the error was 0.26 eV (77%) in HSE06-D3(BJ), 0.21 eV (62%) in rev-vdW-DF2, 0.19 eV (57%) in RPBE. An apparent activation energy of sticking is only a rough measure of the saddle's energy from the gas. RPBE has no dispersion term, so can put a state that dispersion binds, as it does a large adsorbed molecule, far too high. The methods' agreement is therefore also counted without it. A value “on a cluster” is a hybrid's on the slab, corrected to the named method on a cluster that is cut from it, and so isn't independent of that hybrid's."}], "members": [{"member": "at neighbouring atoms of two dimers in one row (bare Si and bare Si)", "r²SCAN+rVV10": 1.0, "HSE06-D3(BJ)": 0.96, "rev-vdW-DF2": 1.04, "RPBE": 1.05}, {"member": "at the two atoms of one dimer (bare Si and bare Si)", "r²SCAN+rVV10": 1.27, "CCSD(T) on a cluster": 1.47, "HSE06-D3(BJ)": 1.32, "rev-vdW-DF2": 1.28, "RPBE": 1.22, "ωB97M-V on a cluster": 1.41}], "agreement": {"margin": 0.03, "all methods but RPBE and CCSD(T) on a cluster and ωB97M-V on a cluster": {"on_each_member's_sign": {"agree": 2, "disagree": 0}, "on_each_pair's_order": {"agree": 1, "disagree": 0}}, "all methods": {"on_each_member's_sign": {"agree": 2, "disagree": 0}, "on_each_pair's_order": {"agree": 1, "disagree": 0}}, "HSE06-D3(BJ) against r²SCAN+rVV10": {"on_each_member's_sign": {"agree": 2, "disagree": 0}, "on_each_pair's_order": {"agree": 1, "disagree": 0}, "mean_difference": 0.005, "mean_absolute_difference_as_percent_of_the_mean_size": 4.0, "mean_absolute_difference_in_changes_between_members_as_percent_of_their_mean_size": 33.3}, "rev-vdW-DF2 against r²SCAN+rVV10": {"on_each_member's_sign": {"agree": 2, "disagree": 0}, "on_each_pair's_order": {"agree": 1, "disagree": 0}, "mean_difference": 0.025, "mean_absolute_difference_as_percent_of_the_mean_size": 2.2, "mean_absolute_difference_in_changes_between_members_as_percent_of_their_mean_size": 11.1}, "RPBE against r²SCAN+rVV10": {"on_each_member's_sign": {"agree": 2, "disagree": 0}, "on_each_pair's_order": {"agree": 1, "disagree": 0}, "mean_difference": 0.0, "mean_absolute_difference_as_percent_of_the_mean_size": 4.4, "mean_absolute_difference_in_changes_between_members_as_percent_of_their_mean_size": 37.0}}}, {"quantity": "the largest rise on the whole way from the reactants to the products, any desorption included, in eV", "methods_and_checks": [{"for": ["at neighbouring atoms of two dimers in one row (bare Si and bare Si)"], "about": "Plane-wave PAW DFT on slabs in the DFT code, with no zero-point terms. A learned potential proposed the structures, r²SCAN+rVV10 converged them, and any other method is a single point on those. This sort of step missed our check against measurements. Against 3 measured activation energies of hydrides' and HCl's sticking on Si(001) and Ge(001), with zero-point terms added and the lowest of our mechanisms for each, r²SCAN+rVV10 was off by 0.33 eV on average (98% of their mean size), and too low in each. On the same structures the error was 0.26 eV (77%) in HSE06-D3(BJ), 0.21 eV (62%) in rev-vdW-DF2, 0.19 eV (57%) in RPBE. An apparent activation energy of sticking is only a rough measure of the saddle's energy from the gas. RPBE has no dispersion term, so can put a state that dispersion binds, as it does a large adsorbed molecule, far too high. The methods' agreement is therefore also counted without it."}, {"for": ["at the two atoms of one dimer (bare Si and bare Si)"], "about": "Plane-wave PAW DFT on slabs in the DFT code, with no zero-point terms. A learned potential proposed the structures, r²SCAN+rVV10 converged them, and any other method is a single point on those. This sort of step missed our check against measurements. Against 3 measured activation energies of hydrides' and HCl's sticking on Si(001) and Ge(001), with zero-point terms added and the lowest of our mechanisms for each, r²SCAN+rVV10 was off by 0.33 eV on average (98% of their mean size), and too low in each. On the same structures the error was 0.26 eV (77%) in HSE06-D3(BJ), 0.21 eV (62%) in rev-vdW-DF2, 0.19 eV (57%) in RPBE. An apparent activation energy of sticking is only a rough measure of the saddle's energy from the gas. RPBE has no dispersion term, so can put a state that dispersion binds, as it does a large adsorbed molecule, far too high. The methods' agreement is therefore also counted without it. A value “on a cluster” is a hybrid's on the slab, corrected to the named method on a cluster that is cut from it, and so isn't independent of that hybrid's."}], "members": [{"member": "at neighbouring atoms of two dimers in one row (bare Si and bare Si)", "r²SCAN+rVV10": 1.0, "HSE06-D3(BJ)": 0.96, "rev-vdW-DF2": 1.04, "RPBE": 1.13}, {"member": "at the two atoms of one dimer (bare Si and bare Si)", "r²SCAN+rVV10": 1.27, "CCSD(T) on a cluster": 1.47, "HSE06-D3(BJ)": 1.32, "rev-vdW-DF2": 1.28, "RPBE": 1.41, "ωB97M-V on a cluster": 1.41}], "agreement": {"margin": 0.03, "all methods but RPBE and CCSD(T) on a cluster and ωB97M-V on a cluster": {"on_each_member's_sign": {"agree": 2, "disagree": 0}, "on_each_pair's_order": {"agree": 1, "disagree": 0}}, "all methods": {"on_each_member's_sign": {"agree": 2, "disagree": 0}, "on_each_pair's_order": {"agree": 1, "disagree": 0}}, "HSE06-D3(BJ) against r²SCAN+rVV10": {"on_each_member's_sign": {"agree": 2, "disagree": 0}, "on_each_pair's_order": {"agree": 1, "disagree": 0}, "mean_difference": 0.005, "mean_absolute_difference_as_percent_of_the_mean_size": 4.0, "mean_absolute_difference_in_changes_between_members_as_percent_of_their_mean_size": 33.3}, "rev-vdW-DF2 against r²SCAN+rVV10": {"on_each_member's_sign": {"agree": 2, "disagree": 0}, "on_each_pair's_order": {"agree": 1, "disagree": 0}, "mean_difference": 0.025, "mean_absolute_difference_as_percent_of_the_mean_size": 2.2, "mean_absolute_difference_in_changes_between_members_as_percent_of_their_mean_size": 11.1}, "RPBE against r²SCAN+rVV10": {"on_each_member's_sign": {"agree": 2, "disagree": 0}, "on_each_pair's_order": {"agree": 1, "disagree": 0}, "mean_difference": 0.135, "mean_absolute_difference_as_percent_of_the_mean_size": 11.9, "mean_absolute_difference_in_changes_between_members_as_percent_of_their_mean_size": 3.7}}}, {"quantity": "the saddle's energy from the gas, in eV", "methods_and_checks": [{"for": ["at neighbouring atoms of two dimers in one row (bare Si and bare Si)"], "about": "Plane-wave PAW DFT on slabs in the DFT code, with no zero-point terms. A learned potential proposed the structures, r²SCAN+rVV10 converged them, and any other method is a single point on those. This sort of step missed our check against measurements. Against 3 measured activation energies of hydrides' and HCl's sticking on Si(001) and Ge(001), with zero-point terms added and the lowest of our mechanisms for each, r²SCAN+rVV10 was off by 0.33 eV on average (98% of their mean size), and too low in each. On the same structures the error was 0.26 eV (77%) in HSE06-D3(BJ), 0.21 eV (62%) in rev-vdW-DF2, 0.19 eV (57%) in RPBE. An apparent activation energy of sticking is only a rough measure of the saddle's energy from the gas. RPBE has no dispersion term, so can put a state that dispersion binds, as it does a large adsorbed molecule, far too high. The methods' agreement is therefore also counted without it."}, {"for": ["at the two atoms of one dimer (bare Si and bare Si)"], "about": "Plane-wave PAW DFT on slabs in the DFT code, with no zero-point terms. A learned potential proposed the structures, r²SCAN+rVV10 converged them, and any other method is a single point on those. This sort of step missed our check against measurements. Against 3 measured activation energies of hydrides' and HCl's sticking on Si(001) and Ge(001), with zero-point terms added and the lowest of our mechanisms for each, r²SCAN+rVV10 was off by 0.33 eV on average (98% of their mean size), and too low in each. On the same structures the error was 0.26 eV (77%) in HSE06-D3(BJ), 0.21 eV (62%) in rev-vdW-DF2, 0.19 eV (57%) in RPBE. An apparent activation energy of sticking is only a rough measure of the saddle's energy from the gas. RPBE has no dispersion term, so can put a state that dispersion binds, as it does a large adsorbed molecule, far too high. The methods' agreement is therefore also counted without it. A value “on a cluster” is a hybrid's on the slab, corrected to the named method on a cluster that is cut from it, and so isn't independent of that hybrid's."}], "members": [{"member": "at neighbouring atoms of two dimers in one row (bare Si and bare Si)", "r²SCAN+rVV10": 0.7, "HSE06-D3(BJ)": 0.52, "rev-vdW-DF2": 0.56, "RPBE": 1.13}, {"member": "at the two atoms of one dimer (bare Si and bare Si)", "r²SCAN+rVV10": 0.79, "CCSD(T) on a cluster": 1.02, "HSE06-D3(BJ)": 0.71, "rev-vdW-DF2": 0.82, "RPBE": 1.41, "ωB97M-V on a cluster": 0.85}], "agreement": {"margin": 0.03, "all methods but RPBE and CCSD(T) on a cluster and ωB97M-V on a cluster": {"on_each_member's_sign": {"agree": 2, "disagree": 0}, "on_each_pair's_order": {"agree": 1, "disagree": 0}}, "all methods": {"on_each_member's_sign": {"agree": 2, "disagree": 0}, "on_each_pair's_order": {"agree": 1, "disagree": 0}}, "HSE06-D3(BJ) against r²SCAN+rVV10": {"on_each_member's_sign": {"agree": 2, "disagree": 0}, "on_each_pair's_order": {"agree": 1, "disagree": 0}, "mean_difference": -0.13, "mean_absolute_difference_as_percent_of_the_mean_size": 17.4, "mean_absolute_difference_in_changes_between_members_as_percent_of_their_mean_size": 111.1}, "rev-vdW-DF2 against r²SCAN+rVV10": {"on_each_member's_sign": {"agree": 2, "disagree": 0}, "on_each_pair's_order": {"agree": 1, "disagree": 0}, "mean_difference": -0.055, "mean_absolute_difference_as_percent_of_the_mean_size": 11.4, "mean_absolute_difference_in_changes_between_members_as_percent_of_their_mean_size": 188.9}, "RPBE against r²SCAN+rVV10": {"on_each_member's_sign": {"agree": 2, "disagree": 0}, "on_each_pair's_order": {"agree": 1, "disagree": 0}, "mean_difference": 0.525, "mean_absolute_difference_as_percent_of_the_mean_size": 70.5, "mean_absolute_difference_in_changes_between_members_as_percent_of_their_mean_size": 211.1}}}, {"quantity": "the adsorption energy, in eV", "methods_and_checks": [{"for": ["at neighbouring atoms of two dimers in one row (bare Si and bare Si)"], "about": "Plane-wave PAW DFT on slabs in the DFT code, with no zero-point terms. A learned potential proposed the structures, r²SCAN+rVV10 converged them, and any other method is a single point on those. This sort of step missed our check against measurements. Against 3 measured activation energies of hydrides' and HCl's sticking on Si(001) and Ge(001), with zero-point terms added and the lowest of our mechanisms for each, r²SCAN+rVV10 was off by 0.33 eV on average (98% of their mean size), and too low in each. On the same structures the error was 0.26 eV (77%) in HSE06-D3(BJ), 0.21 eV (62%) in rev-vdW-DF2, 0.19 eV (57%) in RPBE. An apparent activation energy of sticking is only a rough measure of the saddle's energy from the gas. RPBE has no dispersion term, so can put a state that dispersion binds, as it does a large adsorbed molecule, far too high. The methods' agreement is therefore also counted without it."}, {"for": ["at the two atoms of one dimer (bare Si and bare Si)"], "about": "Plane-wave PAW DFT on slabs in the DFT code, with no zero-point terms. A learned potential proposed the structures, r²SCAN+rVV10 converged them, and any other method is a single point on those. This sort of step missed our check against measurements. Against 3 measured activation energies of hydrides' and HCl's sticking on Si(001) and Ge(001), with zero-point terms added and the lowest of our mechanisms for each, r²SCAN+rVV10 was off by 0.33 eV on average (98% of their mean size), and too low in each. On the same structures the error was 0.26 eV (77%) in HSE06-D3(BJ), 0.21 eV (62%) in rev-vdW-DF2, 0.19 eV (57%) in RPBE. An apparent activation energy of sticking is only a rough measure of the saddle's energy from the gas. RPBE has no dispersion term, so can put a state that dispersion binds, as it does a large adsorbed molecule, far too high. The methods' agreement is therefore also counted without it. A value “on a cluster” is a hybrid's on the slab, corrected to the named method on a cluster that is cut from it, and so isn't independent of that hybrid's."}], "members": [{"member": "at neighbouring atoms of two dimers in one row (bare Si and bare Si)", "r²SCAN+rVV10": -0.3, "HSE06-D3(BJ)": -0.44, "rev-vdW-DF2": -0.48, "RPBE": 0.09}, {"member": "at the two atoms of one dimer (bare Si and bare Si)", "r²SCAN+rVV10": -0.48, "CCSD(T) on a cluster": -0.44, "HSE06-D3(BJ)": -0.61, "rev-vdW-DF2": -0.46, "RPBE": 0.18, "ωB97M-V on a cluster": -0.55}], "agreement": {"margin": 0.03, "all methods but RPBE and CCSD(T) on a cluster and ωB97M-V on a cluster": {"on_each_member's_sign": {"agree": 2, "disagree": 0}, "on_each_pair's_order": {"agree": 0, "disagree": 0, "too_close_to_tell": 1}}, "all methods": {"on_each_member's_sign": {"agree": 0, "disagree": 2}, "on_each_pair's_order": {"agree": 0, "disagree": 1}}, "HSE06-D3(BJ) against r²SCAN+rVV10": {"on_each_member's_sign": {"agree": 2, "disagree": 0}, "on_each_pair's_order": {"agree": 1, "disagree": 0}, "mean_difference": -0.135, "mean_absolute_difference_as_percent_of_the_mean_size": 34.6, "mean_absolute_difference_in_changes_between_members_as_percent_of_their_mean_size": 5.6}, "rev-vdW-DF2 against r²SCAN+rVV10": {"on_each_member's_sign": {"agree": 2, "disagree": 0}, "on_each_pair's_order": {"agree": 0, "disagree": 0, "too_close_to_tell": 1}, "mean_difference": -0.08, "mean_absolute_difference_as_percent_of_the_mean_size": 25.6, "mean_absolute_difference_in_changes_between_members_as_percent_of_their_mean_size": 111.1}, "RPBE against r²SCAN+rVV10": {"on_each_member's_sign": {"agree": 0, "disagree": 2}, "on_each_pair's_order": {"agree": 0, "disagree": 1}, "mean_difference": 0.525, "mean_absolute_difference_as_percent_of_the_mean_size": 134.6, "mean_absolute_difference_in_changes_between_members_as_percent_of_their_mean_size": 150.0}}}, {"quantity": "the reaction energy, in eV", "methods_and_checks": [{"for": ["at neighbouring atoms of two dimers in one row (bare Si and bare Si)"], "about": "Plane-wave PAW DFT on slabs in the DFT code, with no zero-point terms. A learned potential proposed the structures, r²SCAN+rVV10 converged them, and any other method is a single point on those. This sort of step missed our check against measurements. Against 3 measured activation energies of hydrides' and HCl's sticking on Si(001) and Ge(001), with zero-point terms added and the lowest of our mechanisms for each, r²SCAN+rVV10 was off by 0.33 eV on average (98% of their mean size), and too low in each. On the same structures the error was 0.26 eV (77%) in HSE06-D3(BJ), 0.21 eV (62%) in rev-vdW-DF2, 0.19 eV (57%) in RPBE. An apparent activation energy of sticking is only a rough measure of the saddle's energy from the gas. RPBE has no dispersion term, so can put a state that dispersion binds, as it does a large adsorbed molecule, far too high. The methods' agreement is therefore also counted without it."}, {"for": ["at the two atoms of one dimer (bare Si and bare Si)"], "about": "Plane-wave PAW DFT on slabs in the DFT code, with no zero-point terms. A learned potential proposed the structures, r²SCAN+rVV10 converged them, and any other method is a single point on those. This sort of step missed our check against measurements. Against 3 measured activation energies of hydrides' and HCl's sticking on Si(001) and Ge(001), with zero-point terms added and the lowest of our mechanisms for each, r²SCAN+rVV10 was off by 0.33 eV on average (98% of their mean size), and too low in each. On the same structures the error was 0.26 eV (77%) in HSE06-D3(BJ), 0.21 eV (62%) in rev-vdW-DF2, 0.19 eV (57%) in RPBE. An apparent activation energy of sticking is only a rough measure of the saddle's energy from the gas. RPBE has no dispersion term, so can put a state that dispersion binds, as it does a large adsorbed molecule, far too high. The methods' agreement is therefore also counted without it. A value “on a cluster” is a hybrid's on the slab, corrected to the named method on a cluster that is cut from it, and so isn't independent of that hybrid's."}], "members": [{"member": "at neighbouring atoms of two dimers in one row (bare Si and bare Si)", "r²SCAN+rVV10": -2.49, "HSE06-D3(BJ)": -2.67, "rev-vdW-DF2": -2.5, "RPBE": -1.97}, {"member": "at the two atoms of one dimer (bare Si and bare Si)", "r²SCAN+rVV10": -2.43, "HSE06-D3(BJ)": -2.56, "rev-vdW-DF2": -2.25, "RPBE": -1.75}], "agreement": {"margin": 0.03, "all methods but RPBE": {"on_each_member's_sign": {"agree": 2, "disagree": 0}, "on_each_pair's_order": {"agree": 1, "disagree": 0}}, "all methods": {"on_each_member's_sign": {"agree": 2, "disagree": 0}, "on_each_pair's_order": {"agree": 1, "disagree": 0}}, "HSE06-D3(BJ) against r²SCAN+rVV10": {"on_each_member's_sign": {"agree": 2, "disagree": 0}, "on_each_pair's_order": {"agree": 1, "disagree": 0}, "mean_difference": -0.155, "mean_absolute_difference_as_percent_of_the_mean_size": 6.3, "mean_absolute_difference_in_changes_between_members_as_percent_of_their_mean_size": 83.3}, "rev-vdW-DF2 against r²SCAN+rVV10": {"on_each_member's_sign": {"agree": 2, "disagree": 0}, "on_each_pair's_order": {"agree": 1, "disagree": 0}, "mean_difference": 0.085, "mean_absolute_difference_as_percent_of_the_mean_size": 3.9, "mean_absolute_difference_in_changes_between_members_as_percent_of_their_mean_size": 316.7}, "RPBE against r²SCAN+rVV10": {"on_each_member's_sign": {"agree": 2, "disagree": 0}, "on_each_pair's_order": {"agree": 1, "disagree": 0}, "mean_difference": 0.6, "mean_absolute_difference_as_percent_of_the_mean_size": 24.4, "mean_absolute_difference_in_changes_between_members_as_percent_of_their_mean_size": 266.7}}}]}